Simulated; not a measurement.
{"formula": "LaYbSn", "space_group": "I4/mmm", "property": "orbital make-up of the electronic states", "method": {"name": "r²SCAN, with Löwdin's projections of the states", "program": "our DFT code", "known_error": "In our tests on 61 crystals, our DFT code and VASP agreed within 0.05 eV on a centre and 1 point on a share nine times in ten, but another choice of orbitals often changes a share by 10 to 60% of itself, and typically moves a centre by 0.1 eV, or by 0.3 for an early metal's d and 0.7 for a metal's p."}, "notes": ["Our DFT code projects the states on free atoms' orbitals, made orthogonal by Löwdin's method, and our own script averages over energy, so counts and shares are approximate.", "A shell's centre is the mean energy of the middle 80% of its filled states, over all its element's atoms, and its marks are the means around their 10% and 90% points. Its count includes its share of the bonds, so a formally empty shell has one too.", "Energies are from the Fermi level, and states are counted down to −12 eV, or −17 for La 5d, Yb 5d, Sn 5s and Sn 5p. A shell may have gaps between its marks, so its centre is a mean and needn't be a level. Weight in a distant band can pull a mark far out, and the centre too.", "Densities of states are of both spins, and are converged to about 5%, except beside narrow peaks and in dips. Those at the Fermi level are averaged over about 0.1 eV, so beside a steep edge they take in its tail.", "The rest of the states lies in shells that aren't named, such as most elements' outer s, or in no orbital, as between the atoms. Most metals' empty p shells aren't projected on, so their neighbours' counts and shares take in part of that weight.", "The d shells of La and Yb are wide enough to take in part of the neighbours' states, so their weight in the filled states and at the Fermi level can be too high.", "The f shell of La is empty in the free atom, so its count is mixed in from other states, and its weight in the filled states and at the Fermi level depends much on the projection.", "These states are calculated without spin–orbit coupling, which would split Sn 5p and Yb 4f.", "The remaining notes are on the crystal's structure and ground state.", "r²SCAN binds trivalent Yb too weakly, by about 0.6 eV for each Yb atom beyond its usual error, and divalent YbCl₂ by 0.4, in our tests against measurement. It also puts Yb's filled 4f levels too high, which narrows the gap of a compound of divalent Yb or closes it."], "caution": "The crystal's structure or ground state is in some doubt; see the notes after the results.", "values": {"filled_shells": {"La 5d": {"electrons_per_atom": 2.0, "centre_eV": -1.51, "lower_mark_eV": -4.9, "upper_mark_eV": -0.3}, "La 4f": {"electrons_per_atom": 0.1, "centre_eV": -1.14, "lower_mark_eV": -3.2, "upper_mark_eV": -0.3}, "Yb 5d": {"electrons_per_atom": 1.6, "centre_eV": -2.18, "lower_mark_eV": -7.0, "upper_mark_eV": -0.6}, "Yb 4f": {"electrons_per_atom": 13.8, "centre_eV": -0.34, "lower_mark_eV": -0.4, "upper_mark_eV": -0.3}, "Sn 5s": {"electrons_per_atom": 1.3, "centre_eV": -7.09, "lower_mark_eV": -7.5, "upper_mark_eV": -5.9}, "Sn 5p": {"electrons_per_atom": 3.0, "centre_eV": -1.67, "lower_mark_eV": -2.9, "upper_mark_eV": -0.8}}, "states_at_the_fermi_level_per_eV_per_atom": 0.38, "mean_states_per_eV_per_atom_in_ranges_from_the_fermi_level": {"−1.5 to 0 eV": 3.96, "−0.3 to 0 eV": 4.24, "0 to 0.3 eV": 0.68, "0 to 1.5 eV": 1.09}, "shares_at_the_fermi_level_percent": {"La 5d": 43, "Yb 4f": 29, "Sn 5p": 12, "Yb 5d": 8, "La 4f": 3, "the rest": 5}, "states_at_the_fermi_level_per_eV_per_atom_of_its_element": {"La 5d": 0.49, "La 4f": 0.031, "Yb 5d": 0.09, "Yb 4f": 0.34, "Sn 5s": 0.002, "Sn 5p": 0.13}}, "structure": {"cell": {"a": 4.749, "c": 17.184}, "sites": [["La", "4e", 0, 0, 0.172], ["Yb", "4c", 0, 0.5, 0], ["Sn", "4e", 0, 0, 0.366]], "relaxed_in": "r²SCAN", "starting_structure": "a guess, made by putting other elements into another crystal's structure, and relaxing or resizing it with learned potentials"}, "ground_state": {"method": "r²SCAN", "program": "our DFT code", "energy_above_hull_meV_per_atom": 0, "magnetic_order": "none"}, "notes_on_the_results": {"notes": ["Within 1.5 eV of the Fermi level the density of states, per eV and atom and averaged over about 0.1 eV, is highest (19.95) at −0.35 eV. It stays above half of that from −0.42 to −0.23 eV. Within 1.5 eV of the Fermi level it is lowest (0.38) at the Fermi level.", "The remaining notes are on the crystal's structure and ground state.", "Spin–orbit coupling takes the ground state's density of states at the Fermi level from 0.38 to 1.26 per eV per atom. So large a change may come from a sharp peak, and is then unreliable."]}, "run_times": {"this_property": ["Our DFT code, r²SCAN single point with density of states (6 atoms, 8×8×8 k-mesh, 14×14×14 k-mesh for the density of states): 37 s on 16 vCPUs (Intel Xeon)."]}}